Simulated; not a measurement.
{"formula": "CaNiSi2", "space_group": "P6_3/mmc", "property": "electric field gradients and quadrupole couplings", "method": {"name": "r²SCAN", "program": "dft", "known_error": "In our tests on 74 crystals, 83 quadrupole couplings of various elements lay typically 10% from the measured ones, and within 25% four times in five, though small ones can be far off."}, "notes": ["The gradients are for atoms at rest. Vzz is the tensor's principal value of largest size. A coupling is the size of eQVzz/h, for the isotope's tabulated quadrupole moment Q (Stone, IAEA, INDC(NDS)-0833, 2021)."], "caution": "Some of these results are doubtful; see the notes after them.", "structure": {"cell": {"a": 3.856, "c": 10.703}, "sites": [["Ca", "2c", "1/3", "2/3", 0.25], ["Ni", "2a", 0, 0, 0], ["Si", "4f", "1/3", "2/3", 0.5612]], "relaxed_in": "r²SCAN", "starting_structure": "a calculated one from the Alexandria database"}, "values": {"sites": {"Ca": {"Vzz_1e21_V_per_m2": 0.38, "asymmetry": 0.0, "Vzz_axis": "along c (towards a neighbouring Si)", "isotope": "43Ca", "quadrupole_coupling_size_MHz": 0.371, "highest_NQR_line_MHz": 0.079}, "Ni": {"Vzz_1e21_V_per_m2": null}, "Si": {"Vzz_1e21_V_per_m2": 1.1, "asymmetry": 0.0}}}, "ground_state": {"method": "r²SCAN", "program": "dft", "energy_above_hull_meV_per_atom": 14, "magnetic_order": "none"}, "notes_on_the_results": {"notes": ["In 10²¹ V/m², Vzz comes out as −0.37 (asymmetry 0.00) at Ni. That isn't given as a value, since it changes much with the k-points.", "At Si, a coarser mesh of k-points may change the gradient by up to a quarter, or by 0.04 × 10²¹ V/m² where it is small.", "The remaining notes are on the crystal's structure and ground state.", "The crystal lies 14 meV per atom above another structure of this formula, one built by analogy with a form of CaNiGe₂, in space group Cmcm."]}, "run_times": {"this_property": ["r²SCAN single point with electric field gradients (8 atoms, 3,528 k-points): 11 s on 16 vCPUs (Intel Xeon).", "r²SCAN single point with electric field gradients (8 atoms, 1,734 k-points): 17 s on 4 vCPUs (Intel Xeon).", "Together these used 4.1 vCPU-minutes."]}}